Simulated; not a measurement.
{"formula": "MgMnInO4", "space_group": "P4_122", "property": "lattice thermal conductivity", "of": {"temperature_K": 600}, "method": {"name": "the phonons' Boltzmann equation with three-phonon, four-phonon and isotope scattering but none by spins, and wave-like tunnelling between branches, on forces from r²SCAN+U", "program": "The DFT code, phono3py 4.13 and FourPhonon 1.3, with our own scripts for the force constants", "known_error": "In our test of r²SCAN near 300 K on 44 crystals that are bonded in three dimensions, it lay typically 13% above single crystals' measured values and 50% above polycrystals', and one in ten was off by a factor of 2. None of those was a metal or a magnet, or held hydrogen."}, "notes": ["The crystal is taken as perfectly ordered, and any mixing of its elements on one kind of site, as in a solid solution, would usually lower the conductivity, and greatly if their masses differ widely.", "The conductivity is a mean over directions, for the perfect lattice as it is at 0 K, whether or not that survives to this temperature.", "The force constants were fitted to the forces in 26 randomly displaced supercells, with Born charges found by perturbation theory with PBEsol+U, on the crystal as relaxed in that, with a U of 3.9 eV on Mn.", "The forces are those of the antiferromagnetic state that was calculated, at 0 K. Heat that the spins carry is left out, and so is their scattering of phonons. That scattering would lower the lattice's part, above all where the spins are disordered. In our test at 300 K, MnF₂, MnO and MnTe, and NiO and Fe₂O₃ with a U, came out at 0.7 to 1.4 times their measured conductivities, but Cr₂O₃ at 3.4 times.", "The strongest bonds set the cubic forces' share, which says little of a loosely held atom.", "The carriers' medians are weighted by the heat that each mode carries, and that of the free path needn't be the product of the other two. These medians follow whichever modes still carry the heat, so more scattering can raise them.", "Branches are counted from the lowest at each wavevector.", "The phonons' mesh has 245 wavevectors, and a listed mode's share of the heat is that of all its equivalent wavevectors together. The modes nearest Γ also stand for the longer waves that the mesh misses, so their shares, and those of the lowest frequencies, depend on the mesh.", "Tunnelling between branches is in the conductivity, and is left out of the shares of the heat and of the medians.", "An element's sites are numbered in the order in which the structure lists them.", "The heat capacity and the diffusivity too are the vibrations' alone.", "Wavevectors q are in the reciprocal axes of the conventional cell.", "The remaining notes are on the crystal's structure and ground state.", "In our tests on oxides, the gap in r²SCAN with a U missed measured ones by 0.5 eV on average, and was about as often too wide as too narrow.", "r²SCAN+U can choose the wrong magnetic order, or give one to a crystal that really has none."], "values": {"conductivity_W_per_m_K": 5.6, "conductivity_by_axis_W_per_m_K": {"a": 5.8, "b": 5.8, "c": 5.1}, "isotopically_pure_conductivity_W_per_m_K": 5.6, "conductivity_in_100_nm_grains_W_per_m_K": 3.5, "conductivity_by_axis_within_one_100_nm_grain_W_per_m_K": {"a": 3.7, "b": 3.7, "c": 2.9}, "frequency_below_which_heat_is_carried_in_100_nm_grains_cm-1": {"50%": 70, "90%": 190}, "percent_of_heat_by_the_lowest_three_branches_in_100_nm_grains": 70, "lattice_thermal_diffusivity_mm2_per_s": 1.7, "isochoric_heat_capacity_MJ_per_m3_K": 3.26, "heat_carriers": {"median_free_path_nm": 72, "median_speed_km_per_s": 3.5, "median_lifetime_ps": 15, "percent_of_heat_capacity_that_carries_half_the_heat": 0.25}, "frequency_below_which_heat_is_carried_cm-1": {"50%": 55, "90%": 121}, "percent_of_heat_by_frequency_cm-1": {"0 to 50": 36, "50 to 75": 38, "75 to 100": 12, "100 to 125": 4, "125 to 150": 2, "150 to 175": 1, "175 to 200": 1, "200 to 225": 0, "over 225": 5}, "percent_of_heat_by_branch": {"1": 24, "2": 36, "3": 23, "4": 3, "5": 2, "6": 1, "7 to 84": 12}, "modes_that_carry_the_most_heat": [{"branch": 2, "at": "q = (1/7, 0, 0)", "equivalent_wavevectors": 4, "frequency_cm-1": 30, "speed_km_per_s": 3.7, "lifetime_ps": 80, "percent_of_heat": 8.8}, {"branch": 3, "at": "q = (1/7, 0, 0)", "equivalent_wavevectors": 4, "frequency_cm-1": 56, "speed_km_per_s": 6.8, "lifetime_ps": 23, "percent_of_heat": 8.3}, {"branch": 3, "at": "q = (1/7, 0, 1/5)", "equivalent_wavevectors": 8, "frequency_cm-1": 73, "speed_km_per_s": 6.3, "lifetime_ps": 12, "percent_of_heat": 6.1}, {"branch": 2, "at": "q = (1/7, 1/7, 1/5)", "equivalent_wavevectors": 8, "frequency_cm-1": 54, "speed_km_per_s": 3.9, "lifetime_ps": 28, "percent_of_heat": 5.0}, {"branch": 1, "at": "q = (0, 0, 1/5)", "equivalent_wavevectors": 2, "frequency_cm-1": 27, "speed_km_per_s": 3.7, "lifetime_ps": 97, "percent_of_heat": 4.8}, {"branch": 2, "at": "q = (0, 0, 1/5)", "equivalent_wavevectors": 2, "frequency_cm-1": 28, "speed_km_per_s": 3.7, "lifetime_ps": 97, "percent_of_heat": 4.8}, {"branch": 1, "at": "q = (1/7, 0, 1/5)", "equivalent_wavevectors": 8, "frequency_cm-1": 35, "speed_km_per_s": 3.2, "lifetime_ps": 26, "percent_of_heat": 3.5}, {"branch": 1, "at": "q = (1/7, 1/7, 0)", "equivalent_wavevectors": 4, "frequency_cm-1": 41, "speed_km_per_s": 3.5, "lifetime_ps": 39, "percent_of_heat": 3.3}], "heat_capacity_weighted_anharmonic_linewidth_percent_of_frequency": 3.6, "cubic_forces_at_classical_thermal_displacements_percent_of_harmonic": 23, "four_phonon_percent_of_heat_carrying_phonons_scattering": 6, "tunnelling_percent_of_conductivity": 14}, "structure": {"cell": {"a": 6.05, "c": 9.06}, "sites": [["Mg", "4c", 0.243, 0.243, 0.375], ["Mn", "4a", 0, 0.2422, 0], ["In", "4b", 0.5, 0.2405, 0], ["O", "8d", 0.0185, 0.2301, 0.7551], ["O", "8d", 0.2325, 0.4773, -0.0023]], "relaxed_in": "r²SCAN+U (U = 1.7 eV on Mn)", "starting_structure": "a calculated one from the Open Quantum Materials Database"}, "ground_state": {"method": "r²SCAN+U", "program": "dft", "energy_above_hull_meV_per_atom": 62, "magnetic_order": "antiferromagnetic"}, "notes_on_the_results": {"notes": ["The conductivity would be 5% higher without four-phonon scattering, and unchanged in the relaxation-time approximation.", "Our own correction for the longest sound waves, which phono3py's mesh samples poorly, gives 19% of the conductivity.", "The grains' walls are taken to scatter every phonon. The conductivity in grains includes 0.78 W/(m K) of tunnelling, which was calculated again with the walls' scattering added to the modes' widths. The values by axis within one grain include tunnelling.", "Tunnelling isn't calculated again for the mean values without four-phonon scattering and with one isotope of each element, but is held at 0.77 W/(m K).", "By the fitted force constants, the lowest optical mode at Γ is 94 cm⁻¹, with 67% of its kinetic energy on In, 18% on Mn and 15% on O; and the lowest mode of the waves that double the cell, at Z, is 64 cm⁻¹, moving the atoms mostly perpendicular to c, with 52% of its kinetic energy on In, 22% on O (12% on O2 and 11% on O1) and 18% on Mn. A mode can be low because its atoms are heavy, so these shares needn't show which atom is held most loosely.", "A separate calculation of its harmonic spectrum, by frozen waves, found no imaginary mode at its own wavevectors."]}, "run_times": {"this_property": ["Drawing of randomly displaced supercells: 5 s on 4 vCPUs (AMD EPYC).", "r²SCAN+U single point, 30 runs (spin-polarised): from 58 s (168 atoms, 4 k-points) to 23 min (280 atoms, 2×2×2 k-mesh) on 16 vCPUs, summing to 2.3 h.", "PBEsol+U single point, 3 runs (56 atoms, spin-polarised): from 14 s (3×3×3 k-mesh) to 20 s (54 k-points) on 16 vCPUs, summing to 50 s.", "PBEsol+U search for the lowest filling of the orbitals (56 atoms, 4 k-points, spin-polarised, light settings): 18 s on 4 vCPUs (AMD EPYC).", "PBEsol+U relaxation (56 atoms, 3×3×3 k-mesh, spin-polarised, 6 steps): 29 s on 16 vCPUs (AMD EPYC).", "PBEsol+U single point with band energies, 3 runs (56 atoms, 54 k-points, spin-polarised): from 25 s (bands at 9 k-points) to 3.1 min (bands at 53 k-points) on 16 vCPUs, summing to 4.6 min.", "PBEsol+U DFPT permittivity and Born charges with their ground state (56 atoms, 36 k-points, further k-points of its own for the field's response, spin-polarised): 71 s on 16 vCPUs (AMD EPYC).", "phono3py and FourPhonon, phonon Boltzmann transport with three-phonon scattering and randomly sampled four-phonon processes, after a fit of force constants to given forces (28 atoms, 245 three-phonon q-points): 5.0 min on 16 vCPUs (Intel Xeon).", "Together these used 40 vCPU-hours."]}}